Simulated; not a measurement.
{"formula": "Sb", "space_group": "R-3m", "property": "dilute substitutional solute", "of": {"solute": "Zr"}, "method": {"name": "r²SCAN+rVV10 supercell, relaxed in a fixed cell and corrected for its strain", "program": "dft", "known_error": "In pure non-magnetic metals, plain r²SCAN missed 22 measured heats of solution by 0.13 eV on average and up to 0.5, 32 changes of volume by 0.6 Å³ and up to 3.8, with transition metals' the worst, and 18 bindings with a vacancy by 0.07 eV and up to 0.2, and all three heats at saturation were 0.3 to 0.7 eV too high."}, "notes": ["One atom of Zr took the place of one of Sb in a supercell of 50 atoms that repeats every 11.3 Å, and the atoms were relaxed in the fixed cell.", "No site between the atoms was calculated. Each relaxation kept its starting symmetry, so a lower form with less would have been missed. Zero-point motion and the entropy of vibrations are left out.", "The values leave out spin–orbit coupling."], "structure": {"cell": {"a": 4.327, "c": 11.343}, "sites": [["Sb", "6c", 0, 0, 0.2332]], "relaxed_in": "r²SCAN+rVV10", "starting_structure": "a measured one from the Crystallography Open Database"}, "values": {"replaces": "Sb", "heat_of_solution_from_its_element_eV": 0.3, "heat_of_solution_at_saturation_eV": 2.29, "change_of_volume_Å3_per_solute_atom": -9.4}, "ground_state": {"method": "r²SCAN+rVV10", "program": "dft", "energy_above_hull_meV_per_atom": 0, "magnetic_order": "none"}, "notes_on_the_results": {"notes": ["Its heat of solution is 0.30 eV, counted from ω-Zr (space group P6/mmm, lower in r²SCAN+rVV10 than its usual form). At saturation the heat is 2.29 eV, with a chemical potential, counted from the element at 0 K, of −1.98 eV for Zr, in equilibrium with solid ZrSb₂ from the Materials Project. The higher that is, the less dissolves.", "Relaxing moves the nearest atoms: 6 Sb by between 0.39 Å inwards and 0.05 Å outwards. By the cell's stress and the host's bulk modulus, each atom of Zr would shrink the crystal by 9.4 Å³, or 31% of a mean atom's volume. The Zr has next to no moment."]}, "run_times": {"this_property": ["Choice of a supercell: 4 s on 16 vCPUs (Intel Xeon).", "r²SCAN+rVV10 single point, 3 runs (2 atoms, 3,125 k-points): 6 to 8 s each on 4 vCPUs (Intel Xeon), summing to 21 s.", "r²SCAN+rVV10 single point, 2 runs (50 atoms): 73 s (3×3×3 k-mesh, spin-polarised) and 76 s (5×5×5 k-mesh) on 16 vCPUs (AMD EPYC).", "r²SCAN+rVV10 relaxation in a fixed cell, 2 runs (50 atoms, 3×3×3 k-mesh): 95 s (5 steps) and 1.7 min (11 steps) on 16 vCPUs (AMD EPYC).", "Together these used 95 vCPU-minutes.", "Its runs, timed or not, include those on the perfect crystal, but not any shared ones behind its elements' energies and its competing phases."]}}